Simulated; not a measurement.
{"formula": "Ba2AuZn6Ga", "space_group": "C2/m", "property": "electric field gradients and quadrupole couplings", "method": {"name": "r²SCAN", "program": "dft", "known_error": "These runs use's own PAW data, which differ from the ground state's."}, "notes": ["The gradients are for atoms at rest. Vzz is the tensor's principal value of largest size. A coupling is the size of eQVzz/h, for the isotope's tabulated quadrupole moment Q (Stone, IAEA, INDC(NDS)-0833, 2021). A site's number counts its element's sites in the structure's order.", "Spin–orbit coupling is left out, which can move the gradients at and beside Au. In our tests it moved some heavy elements' by next to nothing, and Bi's in Bi₂Se₃ by over half."], "caution": "Some of these results are doubtful; see the notes after them.", "values": {"sites": {"Ba": {"Vzz_1e21_V_per_m2": -6.57, "asymmetry": 0.37, "isotope": "137Ba", "quadrupole_coupling_size_MHz": 37.5, "highest_NQR_line_MHz": 19.2}, "Au": {"Vzz_1e21_V_per_m2": 8.51, "asymmetry": 0.83, "Vzz_axis": "at 66° to its shortest bond (to Zn)", "isotope": "197Au", "quadrupole_coupling_size_MHz": 113, "highest_NQR_line_MHz": 62.5}, "Zn1": {"Vzz_1e21_V_per_m2": -5.32, "asymmetry": 0.15, "isotope": "67Zn", "quadrupole_coupling_size_MHz": 15.7, "highest_NQR_line_MHz": 4.69}, "Zn2": {"Vzz_1e21_V_per_m2": -6.97, "asymmetry": 0.89, "isotope": "67Zn", "quadrupole_coupling_size_MHz": 20.6, "highest_NQR_line_MHz": 5.54}, "Ga": {"Vzz_1e21_V_per_m2": 1.8, "asymmetry": 0.94, "isotope": "69Ga", "quadrupole_coupling_size_MHz": 7.46, "highest_NQR_line_MHz": 4.24}}}, "structure": {"cell": {"a": 12.32, "b": 6.211, "c": 7.595, "beta": 128.37}, "sites": [["Ba", "4i", 0.2322, 0, 0.8278], ["Au", "2a", 0, 0, 0], ["Zn", "4i", 0.248, 0, 0.3647], ["Zn", "8j", 0.0654, 0.2774, 0.295], ["Ga", "2d", 0, 0.5, 0.5]], "relaxed_in": "r²SCAN", "starting_structure": "a calculated one from the Alexandria database"}, "ground_state": {"method": "r²SCAN", "program": "dft", "energy_above_hull_meV_per_atom": 99, "magnetic_order": "none"}, "notes_on_the_results": {"notes": ["By Löwdin's projections in the DFT code, Au's d orbitals hold 9.71 electrons, and dxy + dx²−y² − (dxz + dyz)/2 − dz² is −0.03, with z along the axis of Vzz. These counts move charge from anions to cations, so they compare only between sites with like neighbours, and to about 0.03 electron. A positive imbalance makes Vzz more positive, but uneven p orbitals, which aren't counted, often outweigh it.", "The gradient at Au is less sure than the known error says. Those of linear gold(I) were 11 to 38% too small, and those of square-planar gold(III) up to 1.9 mm/s off, most of all where the measured one is near zero.", "At Ba, Zn1, Zn2 and Ga, a coarser mesh of k-points may change the gradient by up to a quarter, or by 0.04 × 10²¹ V/m² where it is small.", "Where the asymmetry is near 1, Vzz's sign and axis say little."]}, "run_times": {"this_property": ["r²SCAN single point with electric field gradients (10 atoms, 1,764 k-points): 30 s on 16 vCPUs (Intel Xeon).", "r²SCAN single point with electric field gradients on a coarser k-mesh as a check (10 atoms, 800 k-points): 2.0 min on 4 vCPUs (Intel Xeon).", "r²SCAN single point (10 atoms, 384 k-points): 66 s on 16 vCPUs (Intel Xeon).", "Together these used 33 vCPU-minutes."]}}